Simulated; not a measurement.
{"formula": "LiZnN", "space_group": "F-43m", "property": "refractive index and optical absorption", "method": {"name": "r²SCAN by independent particles, moved to HSE06's gap, without excitons, local fields, phonons or spin–orbit coupling", "program": "dft", "known_error": "In our tests on 54 crystals with direct gaps over 1.2 eV, it missed the refractive index measured below the gap by 3% on average, while Abbe numbers were about a quarter too high, and absorption near the edge was often only half the measured."}, "notes": ["The onsets share the error of HSE06's gap. In our tests on 150 semiconductors to which it gave 1 to 4 eV, HSE06 missed the measured gap by 0.3 eV on average, and was up to about 1 eV too narrow in ionic ones."], "caution": "Some of these results are doubtful; see the notes after them.", "values": {"refractive_index_at_long_wavelengths": 2.37, "electronic_permittivity": 5.62, "refractive_index_at_589_nm": 2.64, "abbe_number": null, "onset_of_direct_absorption_at_1_per_μm_eV": 1.91, "onset_above_band_gap_eV": 0.01, "onset_of_direct_absorption_at_10_per_μm_eV": 2.85, "direct_absorption_at_589_nm_per_μm": 4.9, "efficiency_of_an_ideal_solar_cell_0.5_μm_thick_by_direct_absorption_percent": 24.3}, "structure": {"cell": {"a": 4.863}, "sites": [["Li", "4a", 0, 0, 0], ["Zn", "4b", 0.5, 0.5, 0.5], ["N", "4c", 0.25, 0.25, 0.25]], "relaxed_in": "r²SCAN", "starting_structure": "a measured one from the Crystallography Open Database"}, "ground_state": {"method": "r²SCAN", "program": "dft", "energy_above_hull_meV_per_atom": 0, "magnetic_order": "none"}, "notes_on_the_results": {"notes": ["Every transition is moved up by 0.85 eV, which makes the least direct gap 1.90 eV, as in HSE06. That is also its band gap.", "The transition across r²SCAN's least direct gap, at Γ, is allowed: its Kane energy 2|p|²/m is 6.75 eV, as a mean over polarisations. That is summed over the 3 transitions within about 0.03 eV of the lowest.", "Up to 9 eV, the mean ε₂, smoothed, has a peak of 7.5 at 6.6 eV.", "Light of 589 nm lies above the direct gap, so the index there is the real part of a complex one, which we haven't tested and which can change fast with the wavelength. The index doesn't rise from 656 nm to 486, where it is 2.66 and 2.53, so it has no Abbe number.", "Sunlight (AM1.5G) offers 16.9 mA/cm² above the band gap of 1.90 eV, of which a film 500 nm thick on a mirror, with no reflection at its front, absorbs 16.5. With only the radiative loss of a perfect absorber with that gap, a film's efficiency would be 24.3%.", "The remaining notes are on the crystal's structure and ground state.", "Learned potentials relaxed some other structures of this formula and put them higher, and DFT didn't calculate them, so one may still be lower.", "At its size, the gap in r²SCAN is typically 20 to 40% too narrow, by our tests, and can be under half the real one."]}, "run_times": {"this_property": ["HSE06 single point (3 atoms, 8×8×8 k-mesh): 5 s on 16 vCPUs (Intel Xeon).", "r²SCAN single point with independent-particle optics, 2 runs (3 atoms, 8×8×8 k-mesh): 3 s (1 k-point for the optics, 5 empty bands) and 4 s (9 empty bands) on 4 vCPUs.", "Together these used 1.8 vCPU-minutes."]}}